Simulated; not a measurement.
{"material": "amorphous As₂₁Sb₁₆Se₅₀Te₁₃", "family": "infrared chalcogenide glasses", "design": {"base": "Se", "second": "Te", "second_percent": 13, "third": "Sb", "third_percent": 16, "fourth": "As", "fourth_percent": 21}, "nominal_atomic_percent": {"As": 21.0, "Sb": 16.0, "Se": 50.0, "Te": 13.0}, "method": "One cell of this glass. A learned potential (a NEP) made a melt of about 100 atoms at 1400 K. The DFT code then cooled it on r²SCAN+rVV10's own forces, from 1200 to 300 K at 14 K/ps under 0.3 GPa, at Γ, with large-core PAW datasets, a cutoff of 300 eV, a smearing of 0.15 eV, steps of 10 fs and a loose convergence of the electrons. It then relaxed the atoms and the volume at 0 K, with its usual datasets. One cell's values scatter about the glass's. The load was chosen to bring six trial glasses near their measured densities when a learned potential cooled them. So fast a quench leaves more disorder than a real glass has, and the composition may really crystallise or unmix. The DFT code calculated the cells in r²SCAN+rVV10 at Γ, without spin. A cell counts as relaxed if no force is over 0.15 eV/Å. A learned potential proposes how the ions follow a strain or a field, and directions in which it slides are pinned. That can leave one cell's modulus a fifth too high. The moduli are Voigt's averages, an upper bound. Neighbours are counted within 0.4 Å of the sum of their covalent radii but not across four-membered rings, and their means are over the atoms. The mean bond length averages each kind of bond's median. The formation energy is from the elements' crystals, in the same build and at the same cutoff but on their own k-meshes, with no correction. The electrons' responses are plain r²SCAN's. ε∞ and the Born charges are by perturbation theory, on a shifted 2×2×2 mesh. The spectrum is the DFT code's, of independent electrons on a 2×2×2 mesh, with the empty bands raised by HSE06's shift. Tauc's line is fitted where α is 100,000 to 400,000 per cm. The index is at 1550 nm, from that spectrum alone. The index leaves out the defects' absorption, below the Tauc gap or under 0.25 eV in r²SCAN. From that cut up to the foot of the range of Tauc's fit, or to 0.2 eV above the cut if that is higher, ε₂ is capped by a curve of Tauc's form, (1 − cut/E)², which is scaled to meet the spectrum there, so that ε₂ falls to zero with no step. That shape is a choice. The cut, and the share of ε₂ that the cap keeps, are the whole glass's. A nearly gapless cell's index can be a fifth from the others'.", "check_against_measurements": "None of these values has been checked against measurements.", "atoms_in_the_cell": {"As": 22, "Sb": 16, "Se": 51, "Te": 13}, "density_g_per_cm3": 4.61, "youngs_modulus_gpa": null, "mean_coordination": 2.373, "mean_bond_length_angstrom": 2.532, "formation_energy_ev_per_atom": -0.053, "static_dielectric_constant": 11.112, "refractive_index": 2.853, "tauc_gap_ev": 1.455, "bulk_modulus_gpa": null, "shear_modulus_gpa": null, "electronic_dielectric_constant": 8.148, "hse06_gap_between_levels_at_gamma_ev": 1.6, "failures": [], "structure_relaxed_by_dft": {"cubic_cell_side_angstrom": 14.954, "positions_angstrom": {"As": [[1.567, 13.946, 11.526], [1.062, 8.529, 3.568], [6.485, 3.676, 11.924], [8.167, 13.97, 5.512], [9.259, 2.575, 14.368], [13.239, 1.967, 5.936], [1.901, 0.258, 4.476], [9.086, 6.69, 3.799], [8.501, 8.372, 5.534], [5.404, 13.455, 3.956], [11.288, 7.608, 8.985], [13.667, 2.714, 8.239], [8.895, 10.667, 2.643], [7.336, 1.389, 5.634], [3.302, 9.879, 13.971], [11.546, 11.364, 9.637], [10.011, 1.724, 7.977], [2.077, 5.218, 1.846], [12.343, 1.601, 1.113], [5.669, 3.686, 14.268], [12.079, 6.512, 14.29], [9.306, 12.9, 7.455]], "Sb": [[3.832, 10.987, 10.255], [7.363, 3.723, 2.212], [4.4, 6.834, 12.483], [11.989, 11.941, 1.139], [12.269, 8.212, 3.131], [1.038, 6.03, 10.558], [13.723, 5.017, 2.403], [1.416, 2.091, 9.941], [7.123, 6.637, 8.813], [14.931, 9.635, 8.484], [7.163, 10.384, 8.026], [3.889, 13.369, 0.737], [10.274, 7.939, 11.465], [0.362, 12.331, 14.765], [6.069, 14.868, 12.75], [13.597, 14.269, 5.844]], "Se": [[14.044, 5.24, 14.764], [14.726, 14.592, 3.516], [4.95, 8.258, 14.659], [1.103, 14.886, 6.714], [1.583, 14.516, 0.539], [5.544, 0.994, 4.146], [10.321, 0.466, 1.806], [3.791, 6.453, 8.185], [10.851, 14.468, 8.359], [13.895, 11.868, 9.329], [2.818, 1.0, 11.899], [5.204, 1.363, 14.726], [13.024, 13.532, 14.332], [6.913, 6.046, 12.246], [2.915, 3.057, 6.388], [11.764, 3.411, 2.619], [11.584, 2.329, 13.875], [14.716, 0.127, 10.347], [11.286, 6.448, 4.725], [13.214, 5.032, 7.824], [10.899, 2.358, 5.858], [6.103, 13.019, 6.197], [14.033, 8.575, 4.945], [3.069, 10.919, 1.193], [3.031, 13.044, 4.042], [4.575, 10.475, 7.862], [4.444, 12.856, 13.165], [1.888, 6.315, 4.023], [7.312, 8.864, 10.143], [10.841, 9.769, 7.988], [1.874, 9.243, 10.27], [8.721, 2.825, 12.02], [9.6, 6.274, 7.964], [12.19, 6.19, 11.93], [3.489, 5.033, 10.062], [3.538, 4.56, 13.48], [1.63, 8.136, 14.107], [7.172, 9.816, 4.089], [12.898, 8.803, 14.567], [14.336, 11.258, 1.984], [6.403, 7.601, 6.452], [6.351, 1.681, 7.874], [11.635, 2.533, 9.519], [7.704, 12.65, 9.239], [10.876, 10.305, 4.006], [7.923, 14.2, 14.45], [2.528, 9.23, 5.375], [0.691, 3.294, 2.321], [3.982, 3.946, 2.491], [11.669, 10.144, 11.728], [2.508, 13.04, 9.466]], "Te": [[4.671, 4.793, 6.333], [9.088, 5.0, 0.432], [14.62, 9.115, 12.727], [14.844, 3.748, 11.607], [11.31, 13.679, 3.371], [5.614, 5.904, 2.22], [7.716, 10.254, 13.914], [1.335, 11.151, 6.53], [0.637, 5.893, 7.718], [9.088, 8.767, 0.838], [8.272, 4.423, 4.773], [9.296, 12.413, 13.251], [3.99, 0.957, 7.65]]}}, "notes_on_the_results": {"why_null": "Values of youngs_modulus_gpa, bulk_modulus_gpa and shear_modulus_gpa that aren't known to be sound are left out."}, "run_times": ["melt and quench on a learned NEP in LAMMPS, and an anneal on PET-MAD-S 1.6, of which only 4 hot melts are used here, 6 runs (98 to 102 atoms): 651 to 2,296 s each on 4 vCPUs (AMD EPYC, Intel Xeon).", "r²SCAN+rVV10 dynamics in the DFT code, for one of a quench's four stages, 16 runs (98 to 102 atoms): 183 to 282 s each on one H100.", "r²SCAN+rVV10 relaxation, 4 runs (98 to 102 atoms): 214 to 283 s each on 8 vCPUs (AMD EPYC, Intel Xeon).", "r²SCAN optical spectrum and HSE06 levels in the DFT code, 4 runs (98 to 102 atoms): 244 to 441 s each on 16 vCPUs (Intel Xeon).", "r²SCAN+rVV10 elastic constants in the DFT code, with the ions' moves proposed by the learned potential PET-MAD-S 1.6, 4 runs (98 to 102 atoms): 253 to 553 s each on 16 vCPUs (AMD EPYC, Intel Xeon).", "r²SCAN response to a field in the DFT code, 4 runs (98 to 102 atoms): 23 to 27 s each on one H100.", "r²SCAN+rVV10 force constants in the DFT code, along moves proposed by the learned potential PET-MAD-S 1.6, 4 runs (98 to 102 atoms): 126 to 389 s each on 16 vCPUs (AMD EPYC, Intel Xeon)."]}